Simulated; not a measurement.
{"formula": "YSc3Ga2", "space_group": "Pmc2_1", "property": "magnetic ground state among collinear orders", "method": {"name": "r²SCAN", "program": "dft", "known_error": "On metals with no moment on V to Ni or in an f shell in our tests, it told rightly whether a magnet has a net moment or is an antiferromagnet in 4 of 7, gave moments to 7 of 18 that have no magnetic order, and made weak magnets' moments several times too large. Its competing phases and elements may have used any of our builds. Put on one zero, their energies agreed within 0.13 meV per atom in nine of ten, but about one magnetic run in fifty ended in another state."}, "notes": ["The moments are spins alone, and a site's is that within a sphere whose radius is about 0.4 of its atom's shortest bond.", "A label such as Sc1 counts that element's sites, in the structure's order.", "The polarisation is averaged over about 0.1 eV.", "r²SCAN can give a metal moments that are too large, or that the real one lacks, and can choose the wrong order."], "caution": "Some of these results are doubtful; see the notes after them.", "structure": {"cell": {"a": 4.175, "b": 8.719, "c": 7.494}, "sites": [["Y", "2a", 0, 0.0844, 0], ["Sc", "2a", 0, 0.3205, 0.3928], ["Sc", "2b", 0.5, 0.1918, 0.6697], ["Sc", "2b", 0.5, 0.4201, 0.0616], ["Ga", "2a", 0, 0.384, 0.7695], ["Ga", "2b", 0.5, 0.1219, 0.2927]], "relaxed_in": "r²SCAN", "starting_structure": "a calculated one from the Alexandria database"}, "values": {"magnetic_order": "ferromagnetic", "kind_of_order_is_decided_in_this_method": true, "net_moment_μB_per_formula_unit": 2.2, "magnetisation_T": 0.19, "site_moments_μB": {"Y": 0.21, "Sc1": 0.25, "Sc2": 0.27, "Sc3": 0.4, "Ga1": -0.06, "Ga2": -0.05}, "spin_polarisation_at_fermi_level_percent": 73, "list_of_orders": [{"order": "parallel spins", "energy_meV_per_magnetic_atom": 0}, {"order": "spins opposed in none of the Sc1–Sc3 pairs at 3.36 Å, none of the Sc2–Sc2 pairs at 4.18 Å, none of the Sc1–Sc1 pairs at 4.88 Å and all of the Sc2–Sc2 pairs at 5.02 Å (0.1 μB on Y)", "energy_meV_per_magnetic_atom": 15.8}, {"order": "spins opposed in none of the Sc2–Sc2 pairs at 4.18 Å, all of the Sc1–Sc1 pairs at 4.88 Å and none of the Sc2–Sc2 pairs at 5.02 Å (0.2 μB on only 2/3 of the Sc)", "energy_meV_per_magnetic_atom": 19.3}]}, "ground_state": {"method": "r²SCAN", "program": "dft", "energy_above_hull_meV_per_atom": 30}, "notes_on_the_results": {"notes": ["By their coarse meshes of k-points, the list's energies can be several meV off.", "The crystal's relaxation moved far from the starting structure.", "This is the lowest state found from 46 collinear starts. The list's distances and energies, per Y or Sc atom, are from rougher runs with fewer k-points, on the structure relaxed from parallel spins. With the two compared states relaxed and with the full k-points, the best other state lies 15.5 meV per Y or Sc atom higher. The list leaves out further states, from +33 up."]}}